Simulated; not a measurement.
{"formula": "Ag2GeTe3", "space_group": "Cmc2_1", "property": "orbital make-up of the electronic states", "method": {"name": "r²SCAN+rVV10, with Löwdin's projections of the states", "program": "our DFT code", "known_error": "In our tests on 61 crystals, our DFT code and VASP agreed within 0.05 eV on a centre and 1 point on a share nine times in ten, but another choice of orbitals often changes a share by 10 to 60% of itself, and typically moves a centre by 0.1 eV, or by 0.3 for an early metal's d and 0.7 for a metal's p."}, "notes": ["Our DFT code projects the states on free atoms' orbitals, made orthogonal by Löwdin's method, and our own script averages over energy, so counts and shares are approximate.", "A shell's centre is the mean energy of the middle 80% of its filled states, over all its element's atoms, and its marks are the means around their 10% and 90% points. Its count includes its share of the bonds, so a formally empty shell has one too.", "Energies are from the valence-band top, and states are counted down to −12 eV, or −17 for Ge 4s, Ge 4p, Te 5s and Te 5p. A shell may have gaps between its marks, so its centre is a mean and needn't be a level. Weight in a distant band can pull a mark far out, and the centre too.", "The shares of the highest filled and the lowest empty state are means over any states that are degenerate with them. Those within 0.3 eV can differ, since a flatter band nearby can outweigh that state.", "The rest of the states lies in shells that aren't named, such as most elements' outer s, or in no orbital, as between the atoms. Most metals' empty p shells aren't projected on, so their neighbours' counts and shares take in part of that weight.", "These states are calculated without spin–orbit coupling, which would split Te 5p, and could mix or swap the make-up of the band edges.", "The remaining notes are on the crystal's structure and ground state.", "The ground state's two gaps alone don't show whether spin–orbit coupling has inverted the bands.", "r²SCAN+rVV10 puts Cu's and Ag's filled d levels too high, so such a compound's gap is typically 0.6 to 1.1 eV too narrow, and can close.", "With spin–orbit coupling a gap in r²SCAN+rVV10 is usually too narrow, unless the bands are inverted, so it needn't be nearer the real one than the gap without."], "caution": "The crystal's structure or ground state is in some doubt; see the notes after the results.", "values": {"filled_shells": {"Ag 4d": {"electrons_per_atom": 9.9, "centre_eV": -4.09, "lower_mark_eV": -4.8, "upper_mark_eV": -2.5}, "Ge 4s": {"electrons_per_atom": 1.4, "centre_eV": -9.7, "lower_mark_eV": -13.0, "upper_mark_eV": -6.1}, "Ge 4p": {"electrons_per_atom": 2.4, "centre_eV": null, "lower_mark_eV": null, "upper_mark_eV": -2.0}, "Te 5s": {"electrons_per_atom": 1.8, "centre_eV": -11.43, "lower_mark_eV": -12.8, "upper_mark_eV": -6.4}, "Te 5p": {"electrons_per_atom": 4.4, "centre_eV": -2.87, "lower_mark_eV": -5.5, "upper_mark_eV": -0.7}}, "shares_within_0.3_eV_of_the_valence_band_top_percent": {"Te 5p": 77, "Ag 4d": 17, "Ge 4p": 2, "the rest": 3}, "shares_within_0.3_eV_of_the_conduction_band_bottom_percent": {"Te 5p": 57, "Ge 4s": 20, "Ge 4p": 8, "Ag 4d": 5, "Te 5s": 3, "the rest": 7}, "shares_of_the_highest_filled_state_percent": {"Te 5p": 79, "Ag 4d": 17, "the rest": 3}, "shares_of_the_lowest_empty_state_percent": {"Te 5p": 45, "Ge 4s": 16, "Te 5s": 14, "Ag 4d": 4, "Ge 4p": 3, "the rest": 19}}, "structure": {"cell": {"a": 13.237, "b": 7.665, "c": 7.277}, "sites": [["Ag", "8b", 0.1619, 0.1603, 0], ["Ge", "4a", 0, 0.3379, 0.4751], ["Te", "4a", 0, 0.3388, 0.8473], ["Te", "8b", 0.1621, 0.1807, 0.3775]], "relaxed_in": "r²SCAN+rVV10", "starting_structure": "a calculated one from the Alexandria database"}, "ground_state": {"method": "r²SCAN+rVV10", "program": "our DFT code", "energy_above_hull_meV_per_atom": 19, "magnetic_order": "none"}, "notes_on_the_results": {"notes": ["Part of Ge 4p lies far down, among the s bands, which pull its lower mark down to −11.6 eV, and can pull its centre too, which comes out at −4.93 eV, so neither is given as a value.", "The remaining notes are on the crystal's structure and ground state.", "Another structure of this formula, one from our own calculations in space group Cc, lies 6 meV per atom below the crystal."]}, "run_times": {"this_property": ["Our DFT code, r²SCAN+rVV10 single point with density of states (12 atoms, 100 k-points, 648-point k-mesh for the density of states): 69 s on 16 vCPUs (AMD EPYC)."]}}